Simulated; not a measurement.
{"formula": "LiFeF3", "space_group": "P2_1/m", "property": "magnetic ground state among collinear orders", "method": {"name": "r²SCAN+U (U = 2.5 eV on Fe)", "program": "dft", "known_error": "On oxides and halides with a U in our tests, it told rightly whether a magnet has a net moment or is an antiferromagnet in 158 of 184, missed measured ordered moments by 0.3 μB on average, and gave an order to 10 of 11 that really have none. Its competing phases and elements may have used any of our builds. Put on one zero, their energies agreed within 0.13 meV per atom in nine of ten, but about one magnetic run in fifty ended in another state."}, "notes": ["The moments are spins alone, and a site's is that within a sphere whose radius is about 0.4 of its atom's shortest bond.", "A label such as F2 counts that element's sites, in the structure's order.", "In our tests on five chlorides and bromides, the gap in r²SCAN with a U was up to 1.5 eV too narrow. We have tested no fluoride, whose gap may be several eV too narrow."], "caution": "Some of these results are doubtful; see the notes after them.", "structure": {"cell": {"a": 3.168, "b": 7.307, "c": 4.835, "beta": 90.69}, "sites": [["Li", "2e", 0.4968, 0.25, 0.5318], ["Fe", "2a", 0, 0, 0], ["F", "2e", 1.0028, 0.25, 0.7599], ["F", "4f", 0.4836, 0.0694, 0.248]], "relaxed_in": "r²SCAN+U (U = 2.5 eV on Fe)", "starting_structure": "a calculated one from the Materials Project"}, "values": {"magnetic_order": "antiferromagnetic", "kind_of_order_is_decided_in_this_method": true, "net_moment_μB_per_formula_unit": 0.0, "site_moments_μB": {"Fe": [3.45, -3.45], "F2": [0.06, -0.06]}, "list_of_orders": [{"order": "the ground state's order (spins opposed in none of the Fe–Fe pairs at 3.17 Å, all at 3.65 Å and 2/3 at 4.84 Å)", "energy_meV_per_magnetic_atom": -1.0}, {"order": "spins opposed in none of the Fe–Fe pairs at 3.17 Å, all at 3.65 Å and all at 4.84 Å", "energy_meV_per_magnetic_atom": -1.0}, {"order": "spins opposed in none of the Fe–Fe pairs at 3.17 Å, half at 3.65 Å and 2/3 at 4.84 Å", "energy_meV_per_magnetic_atom": -0.5}, {"order": "spins opposed in none of the Fe–Fe pairs at 3.17 Å, half at 3.65 Å and 1/3 at 4.84 Å", "energy_meV_per_magnetic_atom": -0.5}, {"order": "parallel spins", "energy_meV_per_magnetic_atom": 0}, {"order": "spins opposed in all of the Fe–Fe pairs at 3.17 Å, all at 3.65 Å and 1/3 at 4.84 Å", "energy_meV_per_magnetic_atom": 1.0}]}, "ground_state": {"method": "r²SCAN+U", "program": "dft", "energy_above_hull_meV_per_atom": 44}, "notes_on_the_results": {"notes": ["By their coarse meshes of k-points, the list's energies can be several meV off.", "Another structure of this formula, one from the Materials Project in space group Cmc2_1, lies 20 meV per atom below the crystal.", "Spins are parallel out to 3.17 Å, and opposed in all of the Fe–Fe pairs at 3.65 Å and in 2/3 at 4.84 Å. The spins form alternating (010) layers, 3.7 Å apart.", "This is the lowest state found from 14 collinear starts. The list's distances and energies, per Fe, are from rougher runs with fewer k-points, on the structure relaxed from parallel spins. With the full k-points, and relaxed only where that promised a gain, this state lies 1.0 meV per Fe below parallel spins. Relaxing this order promised next to no gain, so its structure is the one to which the parallel start relaxed. The list leaves out further states, from −0.1 up.", "The electrons with a U may settle in several states, and this is the lowest that a search found in this cell."]}}